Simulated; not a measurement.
{"formula": "Ag6CuF8", "space_group": "C2/m", "property": "magnetic ground state among collinear orders", "method": {"name": "r²SCAN+U (U = 3 eV on Cu)", "program": "dft", "known_error": "It can choose the wrong order, or give one to a crystal that really has none, and on three antiferromagnets of divalent Cu in our tests, r²SCAN with a U made the strongest coupling 1.3 to 1.9 times the measured one. Its competing phases and elements may have used one too. Put on one zero, their energies agreed within 0.13 meV per atom in nine of ten, but about one magnetic run in fifty ended in another state."}, "notes": ["The moments are spins alone, and a site's is that within a sphere whose radius is about 0.4 of its atom's shortest bond.", "A label such as F3 counts that element's sites, in the structure's order.", "In our tests on five chlorides and bromides, the gap in r²SCAN with a U was up to 1.5 eV too narrow. We have tested no fluoride, whose gap may be several eV too narrow.", "Where Cu is beyond divalent, the gap and the moments can be false: r²SCAN with a U gave both to LaCuO₃, whose films are paramagnetic metals (Wang et al., arXiv:2504.07369, 2025).", "With a U, an order of the d orbitals can distort a crystal far more than it really does."], "caution": "Some of these results are doubtful; see the notes after them.", "values": {"magnetic_order": "ferromagnetic", "kind_of_order_is_decided_in_this_method": false, "net_moment_μB_per_formula_unit": 1.0, "magnetisation_T": 0.055, "site_moments_μB": {"Cu": 0.78, "F3": 0.05}, "list_of_orders": [{"order": "spins opposed in all of the Cu–Cu pairs at 5.04 Å and none at 6.89 Å", "energy_meV_per_magnetic_atom": -0.3}, {"order": "spins opposed in all of the Cu–Cu pairs at 5.04 Å and half at 6.89 Å", "energy_meV_per_magnetic_atom": -0.2}, {"order": "spins opposed in all of the Cu–Cu pairs at 5.04 Å and all at 6.89 Å", "energy_meV_per_magnetic_atom": -0.2}, {"order": "spins opposed in none of the Cu–Cu pairs at 5.04 Å and half at 6.89 Å", "energy_meV_per_magnetic_atom": 0.0}, {"order": "parallel spins", "energy_meV_per_magnetic_atom": 0}]}, "structure": {"cell": {"a": 7.226, "b": 11.737, "c": 5.036, "beta": 93.43}, "sites": [["Ag", "4i", 0.4029, 0, 0.2508], ["Ag", "8j", 0.205, 0.1968, 0.7396], ["Cu", "2a", 0, 0, 0], ["F", "4h", 0, 0.3254, 0.5], ["F", "4i", 0.2681, 0, 0.7772], ["F", "8j", 0.121, 0.1188, 0.2112]], "relaxed_in": "r²SCAN+U (U = 3 eV on Cu)", "starting_structure": "a calculated one from the Alexandria database"}, "ground_state": {"method": "r²SCAN+U", "program": "dft", "energy_above_hull_meV_per_atom": 46}, "notes_on_the_results": {"notes": ["By their coarse meshes of k-points, the list's energies can be several meV off.", "The lowest orders that were compared lie within 1 meV per magnetic atom of each other, so in this method the crystal would order only below about 10 K, if at all, unless other pairs of spins couple more strongly.", "The crystal's relaxation began in space group P-31m with 15 atoms in the primitive cell, and didn't keep that symmetry.", "The magnetic order is undecided, since the lowest states are too close to rank with confidence. One of them has opposed spins and no net moment, and the values are for another.", "No state is clearly lower than this one, of those found from 11 collinear starts. The list's distances and energies, per Cu, are from rougher runs with fewer k-points, on the structure relaxed from parallel spins. With the full k-points, and relaxed only where that promised a gain, the best other state lies 0.3 meV per Cu lower. That is so slight that parallel spins are shown by convention. The list leaves out further states, from 0.0 up.", "The electrons with a U may settle in several states, and this is the lowest that a search found in this cell. The orbitals with a U have less symmetry than the starting structure, and the atoms were free to follow. A run that starts from free atoms' orbitals, with high parallel spins, ends instead in a metal. That lies 32 meV per atom above the lowest state that a search of the orbitals finds, with both on a starting guess that a learned potential had relaxed and DFT hadn't."]}}